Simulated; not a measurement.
{"material": "amorphous SiO₂/largely crystalline HfO₂ with an oxide layer of 50% P and 50% W", "family": "dipole layers between amorphous silica and largely crystalline hafnia", "design": {"dopant": "W", "codopant": "P", "share": 50}, "added_cations_1e14_per_cm2": {"P": 3.63, "W": 3.63}, "method": "Learned potentials made this structure. NEP89 quenched the two films, and PET-MAD relaxed them, and then, with every mass set to 25 u, melted the middle of the stack at 5000 K, held it at 3200 K for 4.5 ps, cooled it to 1400 K in 9 ps and then to 100 K, and relaxed it. r²SCAN at 500 eV (PAW, Γ point, dipole correction) then relaxed it for up to 12 steps, towards 0.12 eV/Å. Atoms tagged 0 stayed where the potentials put them, and those tagged 2 moved as one body. The undoped stacks' and crystalline oxides' values were calculated beforehand in the DFT code, with the same PAW files. A threshold shift is the vacuum step of a blank, which is the same stack with a layer of HfO₂, less this stack's. In trials with P alone, no chain of bonds joined the silica to the hafnia in 3 of 16 cells. The shift of such a cell is that of two separate faces with the oxide between them, and not of a bonded gate stack.", "check_against_measurements": "This method missed its check: for six elements, differences between mean shifts were 0.32 V off, where 0.25 was allowed and predicting no change gives 0.44. That supports a large change's direction, and not its size. The other quantities are unchecked. No measured shift was compared for P. No measured shift was compared for W.", "limits": "There is no silicon channel, gate metal or fixed charge, and the layer was put at the interface by hand. The potentials have no explicit long-range electrostatics. PET-MAD's energies favour large dipoles more than r²SCAN's do, so it probably exaggerates differences between layers. The slab's free faces can set its gap. The melt's height is fixed by an assumed volume for each oxide, which the added thickness mostly repeats.", "note": "This is one small glass. Its step scatters from glass to glass by 0.6 to 1.2 V, depending on the layer, so only the mean of many is a prediction. A state's shares are as the DFT code divides it among the atoms, and another division would give other shares.", "zero_of_the_shifts": "The blank only adds HfO₂ to HfO₂, which should shift nothing, yet its vacuum step lies 0.26 ± 0.05 V from that of the stack with no layer, for an unknown cause. So the zero of these shifts is unsure by about that much, and those from the blank were mostly more negative than the measured ones.", "threshold_shift_of_all_cells_V": {"mean": -0.335, "standard_error": 0.097, "cells": 124, "mean_from_the_stack_with_no_layer": -0.058}, "r2SCAN": {"vacuum_step_hafnia_less_silica_eV": -2.458, "slab_gap_eV": 2.226, "highest_filled_state_shares": {"O": 0.95, "Si": 0.03, "Hf": 0.01, "W": 0.0, "P": 0.0}, "lowest_empty_state_shares": {"O": 0.37, "Si": 0.0, "Hf": 0.03, "W": 0.59, "P": 0.0}, "threshold_shift_V": 1.431, "largest_force_left_eV_per_angstrom": 0.619, "dopants": {"P": {"effective_coordination_number": 3.94, "oxygen_bond_angstrom": 1.539, "share_of_its_oxygens_on_Si": 0.0, "share_of_its_oxygens_on_Hf": 0.87}, "W": {"effective_coordination_number": 4.19, "oxygen_bond_angstrom": 1.82, "share_of_its_oxygens_on_Si": 0.0, "share_of_its_oxygens_on_Hf": 0.65}}, "Si_O_Si_bridges": 47, "oxygens_on_one_Si": 2, "O_O_bonds": 0}, "structure_from_the_learned_potentials": {"cell_angstrom": [10.5, 10.5, 31.0], "elements": "O Si O Si O O O O O O Si O Si O O O O Si O Si O O O Si O O Si O O O O Si Si Si O O Si O Si O O O O O O O Si Si Si O Si O Si Si O Si O O O O Si O Si Si O O O O O O Si O O Hf O O O O O O O Hf O O Hf O O Hf Hf Hf Hf O O O O O Hf O O O O O Hf O Hf Hf Hf O Hf O Hf Hf O O O Hf O Hf Hf O O O O Hf O O O O O O Hf O O Hf O O Hf O O Hf Hf O O O O O O W W O O O P P O O P O O P W O O O O O O O O W O O O O", "tags": "100011000101101101011011100110011111000111001110001001111000010000000100112112122211122211122211212112212121122112112112212212222112221121122211111111111111111111111111111111", "positions_angstrom": [[1.119, 3.158, 10.407], [8.499, 0.38, 6.636], [6.005, 5.307, 8.228], [9.253, 5.872, 7.171], [5.609, 8.358, 15.376], [6.926, 3.847, 10.219], [2.183, 1.842, 8.417], [8.112, 10.235, 8.079], [0.698, 2.908, 6.497], [6.073, 9.175, 9.7], [9.8, 2.844, 7.344], [9.334, 5.585, 10.604], [0.989, 1.835, 9.493], [5.594, 0.103, 7.61], [2.842, 3.745, 12.236], [9.261, 1.145, 11.508], [1.512, 9.627, 8.086], [6.567, 8.653, 11.176], [10.091, 1.973, 8.68], [8.786, 6.993, 10.014], [4.355, 4.054, 9.974], [7.318, 10.379, 5.624], [6.97, 1.074, 9.872], [4.043, 4.561, 11.503], [7.451, 9.896, 11.805], [7.854, 5.862, 6.339], [1.434, 7.113, 6.322], [0.197, 9.537, 12.477], [2.928, 8.285, 10.01], [1.994, 0.681, 6.056], [9.397, 4.352, 7.71], [10.427, 8.014, 11.941], [0.234, 0.558, 11.86], [1.3, 3.279, 12.01], [9.587, 6.881, 12.844], [5.513, 8.411, 12.342], [5.011, 2.874, 6.421], [5.503, 6.865, 6.121], [4.252, 7.87, 6.129], [7.33, 7.274, 10.703], [2.946, 8.42, 12.658], [1.019, 0.516, 10.428], [9.069, 6.907, 8.435], [4.816, 9.271, 5.413], [9.647, 8.262, 10.538], [3.654, 6.128, 11.431], [6.874, 3.733, 11.861], [2.5, 8.381, 8.477], [2.096, 2.129, 6.812], [8.59, 2.023, 6.614], [2.747, 7.465, 11.402], [5.71, 4.23, 5.84], [5.738, 3.947, 9.105], [9.476, 5.344, 12.201], [8.098, 4.536, 12.62], [7.669, 0.936, 11.345], [0.254, 4.405, 12.525], [1.685, 7.072, 7.941], [0.053, 6.23, 6.203], [9.991, 10.393, 6.33], [1.025, 9.971, 6.555], [5.433, 4.324, 12.334], [6.66, 10.376, 8.792], [6.28, 5.552, 6.627], [3.852, 8.416, 7.596], [5.303, 1.534, 5.539], [3.381, 3.003, 6.387], [5.571, 2.79, 7.966], [1.128, 8.597, 5.727], [0.979, 1.801, 12.658], [5.718, 0.02, 5.987], [2.946, 6.941, 5.636], [1.094, 2.637, 22.43], [0.57, 6.331, 19.926], [6.426, 9.124, 23.767], [7.754, 6.884, 19.72], [6.054, 2.046, 17.004], [6.424, 3.877, 23.768], [0.87, 2.409, 19.938], [8.177, 3.551, 25.579], [8.176, 8.803, 25.58], [4.674, 4.992, 24.062], [8.455, 2.446, 21.373], [3.195, 1.051, 19.545], [5.112, 1.002, 18.776], [9.925, 9.125, 23.764], [1.183, 1.109, 25.527], [8.175, 10.24, 24.054], [2.214, 2.495, 18.399], [10.173, 3.415, 21.336], [7.594, 8.997, 19.383], [9.928, 1.151, 23.573], [4.677, 1.109, 25.526], [2.922, 3.878, 23.769], [8.024, 5.029, 22.026], [1.067, 10.358, 21.763], [4.676, 10.239, 24.055], [5.037, 4.968, 21.969], [1.173, 3.549, 25.587], [4.08, 4.211, 15.68], [2.479, 6.055, 19.706], [6.425, 6.402, 23.577], [2.925, 7.655, 25.159], [5.691, 1.831, 20.477], [2.925, 2.402, 25.154], [4.317, 8.991, 13.88], [9.926, 2.405, 25.155], [8.913, 5.531, 16.872], [7.948, 5.169, 18.689], [1.171, 8.802, 25.581], [1.175, 4.99, 24.061], [6.655, 3.111, 21.547], [7.247, 0.392, 18.732], [2.928, 1.155, 23.567], [4.172, 3.099, 18.179], [2.432, 1.703, 21.437], [4.671, 3.549, 25.583], [3.086, 5.32, 21.374], [7.996, 1.154, 17.008], [9.928, 3.874, 23.768], [8.168, 1.112, 25.524], [9.708, 4.797, 19.732], [1.181, 6.362, 25.531], [1.174, 10.241, 24.054], [2.875, 8.65, 15.373], [2.93, 6.405, 23.574], [2.924, 9.13, 23.772], [9.925, 6.401, 23.577], [8.177, 6.361, 25.532], [0.466, 6.609, 17.948], [6.588, 6.27, 21.413], [6.424, 1.152, 23.568], [4.676, 8.799, 25.58], [6.426, 7.653, 25.159], [6.629, 4.502, 20.06], [2.373, 1.227, 16.933], [9.926, 7.657, 25.156], [1.04, 5.193, 21.724], [3.178, 3.444, 20.847], [6.423, 2.404, 25.152], [8.177, 4.991, 24.059], [4.676, 6.358, 25.536], [5.291, 9.465, 19.635], [4.542, 9.904, 21.931], [6.72, 8.324, 17.652], [0.676, 10.111, 19.407], [4.967, 10.077, 17.141], [2.308, 10.35, 15.613], [5.279, 3.794, 16.805], [3.66, 0.328, 14.41], [6.777, 4.154, 15.311], [1.188, 7.086, 11.526], [0.135, 9.589, 20.808], [10.498, 9.846, 17.98], [8.31, 3.252, 17.561], [7.225, 10.126, 16.009], [6.084, 9.192, 16.551], [1.094, 9.343, 17.107], [6.699, 8.512, 21.304], [5.159, 8.856, 21.045], [0.504, 5.453, 16.52], [0.452, 8.089, 20.866], [9.919, 0.695, 17.541], [9.131, 9.786, 20.862], [1.56, 6.215, 15.449], [8.69, 2.151, 15.315], [4.594, 7.418, 21.11], [1.31, 4.035, 17.297], [6.08, 5.191, 17.591], [8.474, 3.872, 15.771], [0.879, 0.144, 14.757], [9.352, 8.877, 18.273], [10.024, 4.524, 15.033], [7.0, 2.144, 12.222]]}, "structure_after_r2SCAN": {"cell_angstrom": [10.5, 10.5, 31.0], "elements": "O Si O Si O O O O O O Si O Si O O O O Si O Si O O O Si O O Si O O O O Si Si Si O O Si O Si O O O O O O O Si Si Si O Si O Si Si O Si O O O O Si O Si Si O O O O O O Si O O Hf O O O O O O O Hf O O Hf O O Hf Hf Hf Hf O O O O O Hf O O O O O Hf O Hf Hf Hf O Hf O Hf Hf O O O Hf O Hf Hf O O O O Hf O O O O O O Hf O O Hf O O Hf O O Hf Hf O O O O O O W W O O O P P O O P O O P W O O O O O O O O W O O O O", "tags": "100011000101101101011011100110011111000111001110001001111000010000000100112112122211122211122211212112212121122112112112212212222112221121122211111111111111111111111111111111", "positions_angstrom": [[1.091, 3.176, 10.447], [8.499, 0.38, 6.636], [6.005, 5.307, 8.228], [9.253, 5.872, 7.171], [6.313, 7.838, 15.428], [6.935, 3.86, 10.204], [2.183, 1.842, 8.417], [8.112, 10.235, 8.079], [0.698, 2.908, 6.497], [6.137, 9.161, 9.749], [9.8, 2.844, 7.344], [9.618, 5.597, 10.595], [0.99, 1.86, 9.503], [5.594, 0.103, 7.61], [2.824, 3.846, 12.236], [9.246, 1.169, 11.487], [1.512, 9.627, 8.086], [6.781, 8.609, 11.161], [10.091, 1.973, 8.68], [9.152, 7.032, 10.0], [4.36, 4.077, 9.986], [7.318, 10.379, 5.624], [6.952, 1.083, 9.872], [4.059, 4.626, 11.501], [7.37, 9.98, 11.887], [7.854, 5.862, 6.339], [1.434, 7.113, 6.322], [0.14, 9.64, 12.584], [2.85, 8.292, 10.031], [1.994, 0.681, 6.056], [9.397, 4.352, 7.71], [10.608, 8.081, 12.079], [0.222, 0.62, 11.883], [1.292, 3.327, 12.048], [9.654, 6.932, 12.823], [6.033, 7.896, 12.393], [5.011, 2.874, 6.421], [5.503, 6.865, 6.121], [4.252, 7.87, 6.129], [7.74, 7.426, 10.63], [3.613, 8.69, 12.522], [1.029, 0.557, 10.469], [9.069, 6.907, 8.435], [4.816, 9.271, 5.413], [10.166, 8.188, 10.512], [3.755, 6.212, 11.437], [6.885, 3.797, 11.841], [2.5, 8.381, 8.477], [2.096, 2.129, 6.812], [8.59, 2.023, 6.614], [2.985, 7.64, 11.505], [5.71, 4.23, 5.84], [5.738, 3.947, 9.105], [9.521, 5.394, 12.195], [8.097, 4.66, 12.517], [7.647, 0.993, 11.345], [0.229, 4.409, 12.657], [1.685, 7.072, 7.941], [0.053, 6.23, 6.203], [9.991, 10.393, 6.33], [1.025, 9.971, 6.555], [5.441, 4.358, 12.336], [6.66, 10.376, 8.792], [6.28, 5.552, 6.627], [3.852, 8.416, 7.596], [5.303, 1.534, 5.539], [3.381, 3.003, 6.387], [5.571, 2.79, 7.966], [1.128, 8.597, 5.727], [0.95, 1.853, 12.71], [5.718, 0.02, 5.987], [2.946, 6.941, 5.636], [2.13, 1.917, 22.594], [1.528, 5.613, 20.163], [7.437, 8.37, 23.903], [8.754, 6.156, 19.822], [7.089, 1.35, 17.091], [7.435, 3.123, 23.904], [1.816, 1.63, 20.12], [9.188, 2.797, 25.715], [9.187, 8.049, 25.716], [5.685, 4.238, 24.198], [9.437, 1.712, 21.539], [4.178, 0.34, 19.69], [6.067, 0.321, 18.906], [10.936, 8.372, 23.899], [2.194, 0.355, 25.662], [9.186, 9.486, 24.189], [3.22, 1.906, 18.658], [11.161, 2.657, 21.502], [8.472, 8.245, 19.419], [10.939, 0.397, 23.708], [5.688, 0.355, 25.662], [3.933, 3.124, 23.905], [9.036, 4.314, 22.168], [2.049, 9.64, 21.865], [5.688, 9.485, 24.19], [6.042, 4.181, 22.09], [2.184, 2.795, 25.722], [5.134, 3.565, 15.82], [3.436, 5.389, 19.892], [7.436, 5.648, 23.713], [3.936, 6.901, 25.294], [6.645, 1.098, 20.662], [3.936, 1.648, 25.29], [4.981, 8.613, 13.92], [10.937, 1.651, 25.29], [9.924, 4.824, 17.005], [8.976, 4.435, 18.83], [2.182, 8.048, 25.716], [2.186, 4.236, 24.197], [7.637, 2.366, 21.699], [8.167, -0.328, 18.849], [3.939, 0.401, 23.702], [5.231, 2.364, 18.297], [3.404, 0.938, 21.572], [5.682, 2.795, 25.718], [4.083, 4.572, 21.492], [8.927, 0.391, 17.117], [10.939, 3.12, 23.903], [9.179, 0.358, 25.66], [10.709, 4.046, 19.928], [2.192, 5.608, 25.666], [2.185, 9.488, 24.189], [3.514, 8.196, 15.253], [3.941, 5.651, 23.71], [3.935, 8.376, 23.908], [10.936, 5.647, 23.712], [9.188, 5.607, 25.668], [1.312, 5.984, 18.227], [7.592, 5.517, 21.534], [7.434, 0.398, 23.704], [5.688, 8.045, 25.716], [7.437, 6.899, 25.294], [7.666, 3.757, 20.198], [3.176, 0.669, 17.164], [10.937, 6.903, 25.292], [2.058, 4.441, 21.908], [4.081, 2.724, 20.835], [7.434, 1.65, 25.288], [9.188, 4.237, 24.195], [5.686, 5.605, 25.672], [6.246, 8.707, 19.771], [5.544, 9.14, 22.075], [7.54, 7.616, 17.7], [1.656, 9.267, 19.505], [5.87, 9.456, 17.306], [3.062, 9.906, 15.739], [6.333, 3.105, 16.925], [4.534, -0.086, 14.723], [7.888, 3.491, 15.483], [1.523, 7.341, 12.123], [1.086, 8.862, 20.935], [11.398, 9.186, 18.102], [9.377, 2.512, 17.694], [8.11, 9.41, 16.113], [6.908, 8.536, 16.62], [1.926, 8.748, 17.115], [7.689, 7.762, 21.413], [6.15, 8.097, 21.178], [1.488, 4.831, 16.788], [1.371, 7.365, 21.095], [10.836, 0.069, 17.792], [10.097, 9.104, 20.97], [2.449, 5.724, 15.736], [9.646, 1.377, 15.423], [5.592, 6.655, 21.267], [2.448, 3.538, 17.623], [7.11, 4.482, 17.764], [9.573, 3.089, 15.926], [1.737, -0.109, 14.811], [10.22, 8.233, 18.317], [11.222, 3.67, 15.344], [7.027, 2.214, 12.231]]}, "run_times": ["melt and quench of 2 cells with the learned potential PET-MAD, 64 runs (174 atoms): 2,220 to 6,675 s each on 4 vCPUs (AMD EPYC, Intel Xeon).", "r²SCAN relaxation, 128 runs (174 atoms): 137 to 687 s each on 16 vCPUs (AMD EPYC, Intel Xeon).", "HSE06 single point, 4 runs (174 atoms): 412 to 804 s each on 16 vCPUs (AMD EPYC, Intel Xeon)."]}